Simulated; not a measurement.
{"material": "amorphous Si₄₆N₂₈H₁₄B₁₂ at 2.479 g/cm³", "family": "covalent amorphous films", "design": {"base": "Si", "second": "H", "second_percent": 14, "third": "B", "third_percent": 12, "fourth": "N", "fourth_percent": 28, "packing": 96}, "nominal_atomic_percent": {"B": 12.0, "H": 14.0, "N": 28.0, "Si": 46.0}, "method": "One cell of this glass, which learned potentials quenched from the melt and DFT then relaxed. One cell's values scatter about the glass's. Springs hindered gas molecules from forming while it was hot, and where there is Si they also hinder any O from bonding to C or H. The density is an input. So fast a quench leaves far more dangling bonds than a real film has, and the composition may really crystallise or unmix. VASP then calculated the cells in r²SCAN+rVV10 at one k-point, without spin. A cell counts as relaxed if no force is over 0.15 eV/Å. A learned potential proposes how the ions follow a strain or a field, and directions in which it slides are pinned. That can leave one cell's modulus a fifth too high. The moduli are Voigt's averages, an upper bound. Neighbours are counted within 0.4 Å of the sum of their covalent radii but not across four-membered rings, and their means are over the atoms other than hydrogen. The mean bond length averages each kind of bond's median, and leaves out bonds to hydrogen. The formation energy is from the elements' crystals and molecules, whose runs had their own cutoff and k-meshes, with no correction. The electrons' responses are plain r²SCAN's. The spectrum is of independent electrons on a finer mesh, with the empty bands raised by HSE06's shift. The index is at 633 nm, from ε∞ in a finite field, with that spectrum's dispersion. A defect's absorption can pull a cell's index below √ε∞.", "check_against_measurements": {"summary": "Against measurements on deposited films, at their measured densities, this method's mean error, and its root-mean-square error in a change, were: Young's modulus 15% high and 31% (9 cases, and 4 with no value); index 31% high and 76% (10 cases, and 7 with no value); dielectric constant κ 4% low and 23% (13 cases, and 1 with no value). Over amorphous materials of all sorts, they were 1% high and 2% for 50 bond lengths, and 1% high and 13% for 53 coordination numbers. The index did no better than predicting no change. No formation energy or thermal conductivity was compared.", "properties": {"Young's modulus": {"bar": "missed, with an error in a change of 31%, against a bar of 22% and 143% for predicting no change", "least_change_taken_as_resolved": "37%"}, "dielectric constant κ": {"bar": "missed, with an error in a change of 23%, against a bar of 15% and 40% for predicting no change", "least_change_taken_as_resolved": "27%"}, "mean bond length": {"bar": "missed, with an error in a change of 2.7% among films, against a bar of 2% and 22% for predicting no change", "least_change_taken_as_resolved": "4%"}, "mean coordination number": {"bar": "missed, with an error in a change of 13% (15% among films), against a bar of 10% and 69% for predicting no change", "least_change_taken_as_resolved": "17%"}}, "failed": {"refractive index": "an error in a change of 76%, against a bar of 3.5% and 18% for predicting no change"}}, "atoms_in_the_cell": {"B": 13, "H": 15, "N": 30, "Si": 50}, "density_g_per_cm3": 2.479, "youngs_modulus_gpa": 131.362, "mean_coordination": 3.71, "mean_bond_length_angstrom": 1.948, "formation_energy_ev_per_atom": -0.349, "pressure_gpa": 3.998, "bulk_modulus_gpa": 96.885, "shear_modulus_gpa": 51.554, "hse06_gap_between_levels_at_gamma_ev": 0.474, "failures": ["It gave no response to a field. Its ε∞ was very uneven or far too large, as a level in the gap can make it, and is left out."], "structure_from_the_learned_potential": {"cubic_cell_side_angstrom": 10.987, "positions_angstrom": {"B": [[2.154, 5.08, 7.664], [9.454, 6.851, 9.541], [2.092, 8.419, 10.682], [5.344, 6.698, 9.294], [0.663, 10.297, 7.648], [3.168, 7.367, 3.996], [7.28, 9.487, 7.611], [5.848, 10.738, 6.872], [7.389, 5.407, 9.764], [0.317, 2.581, 9.997], [5.195, 2.631, 10.545], [3.824, 5.928, 7.117], [6.363, 4.014, 6.511]], "H": [[3.498, 8.381, 3.402], [1.742, 4.347, 6.81], [7.252, 9.455, 8.812], [1.913, 9.597, 10.522], [4.074, 5.69, 5.974], [2.738, 7.695, 5.07], [3.536, 4.772, 7.564], [3.445, 10.903, 9.688], [1.989, 6.605, 6.189], [3.236, 10.502, 4.666], [10.319, 2.941, 10.596], [9.868, 4.537, 7.83], [0.597, 7.389, 1.724], [2.727, 8.697, 1.61], [7.061, 10.85, 7.495]], "N": [[1.706, 7.47, 9.664], [10.366, 5.933, 10.198], [8.237, 6.284, 8.936], [2.286, 6.517, 7.161], [9.117, 6.346, 6.204], [4.425, 5.818, 1.347], [3.066, 2.433, 8.326], [1.585, 2.553, 10.631], [7.345, 4.254, 7.511], [8.435, 1.85, 8.029], [0.563, 8.843, 7.406], [5.272, 3.105, 6.698], [4.085, 3.663, 10.535], [8.517, 8.95, 6.957], [7.997, 4.073, 10.278], [0.187, 2.217, 8.628], [5.243, 8.084, 9.733], [2.684, 7.98, 0.894], [10.315, 10.716, 8.026], [5.888, 2.412, 9.234], [6.023, 5.646, 10.019], [3.276, 8.992, 7.869], [5.886, 9.163, 6.947], [2.313, 6.455, 3.175], [1.604, 5.467, 0.722], [1.802, 0.147, 7.675], [4.825, 6.637, 7.944], [9.732, 8.273, 9.466], [1.853, 4.815, 9.076], [4.73, 0.415, 7.564]], "Si": [[9.62, 9.127, 10.985], [0.906, 2.158, 5.468], [0.424, 10.294, 3.228], [5.745, 6.907, 1.92], [8.484, 1.749, 6.226], [9.497, 4.984, 0.388], [3.324, 2.004, 2.623], [1.285, 5.271, 3.872], [4.799, 8.333, 8.073], [5.494, 8.64, 0.376], [4.819, 2.79, 5.015], [0.502, 4.509, 1.747], [2.68, 3.438, 9.68], [7.477, 9.732, 0.505], [10.758, 1.084, 1.865], [3.32, 10.655, 8.244], [6.147, 8.352, 5.299], [9.953, 3.401, 5.284], [10.044, 5.676, 4.822], [10.635, 8.456, 2.023], [6.181, 4.584, 4.519], [7.411, 1.034, 1.18], [2.716, 10.81, 3.303], [7.99, 6.113, 1.838], [8.682, 5.366, 7.536], [1.125, 5.927, 10.144], [5.04, 1.376, 1.137], [5.122, 6.659, 4.175], [7.691, 4.035, 2.807], [8.369, 7.83, 5.652], [9.484, 0.487, 0.01], [4.459, 10.237, 1.792], [5.116, 4.775, 0.228], [5.927, 9.986, 3.654], [7.437, 3.041, 8.779], [9.894, 9.06, 7.968], [1.891, 7.982, 8.037], [1.497, 2.475, 1.351], [8.028, 0.721, 3.439], [1.562, 1.837, 7.64], [10.21, 0.595, 4.841], [7.983, 9.503, 2.732], [9.498, 2.579, 3.192], [6.977, 3.341, 0.706], [4.734, 2.104, 7.958], [9.818, 1.161, 8.758], [2.785, 6.373, 1.546], [9.101, 7.484, 3.407], [2.621, 3.298, 4.426], [6.327, 0.892, 5.106]]}}, "structure_relaxed_by_dft": {"cubic_cell_side_angstrom": 10.987, "positions_angstrom": {"B": [[2.133, 5.066, 7.646], [9.468, 6.877, 9.574], [2.061, 8.415, 10.677], [5.345, 6.625, 9.251], [0.692, 10.298, 7.681], [3.23, 7.374, 3.984], [7.284, 9.516, 7.594], [5.86, 10.735, 6.847], [7.405, 5.412, 9.802], [0.342, 2.653, 9.957], [5.217, 2.585, 10.553], [3.771, 5.896, 7.066], [6.4, 4.02, 6.532]], "H": [[3.566, 8.369, 3.354], [1.639, 4.338, 6.826], [7.259, 9.486, 8.799], [1.835, 9.59, 10.538], [4.016, 5.673, 5.921], [2.805, 7.752, 5.05], [3.471, 4.704, 7.452], [3.501, 10.817, 9.745], [1.916, 6.59, 6.167], [3.168, 10.429, 4.685], [10.352, 3.097, 10.53], [9.918, 4.593, 7.86], [0.595, 7.486, 1.686], [2.655, 8.667, 1.622], [7.089, 10.864, 7.451]], "N": [[1.725, 7.466, 9.645], [10.389, 5.951, 10.207], [8.245, 6.302, 8.989], [2.253, 6.502, 7.127], [9.133, 6.393, 6.218], [4.453, 5.81, 1.343], [3.093, 2.436, 8.332], [1.582, 2.563, 10.633], [7.374, 4.28, 7.545], [8.456, 1.894, 8.066], [0.572, 8.851, 7.403], [5.302, 3.12, 6.722], [4.096, 3.611, 10.572], [8.532, 8.975, 6.959], [8.017, 4.066, 10.341], [0.213, 2.244, 8.605], [5.272, 8.017, 9.681], [2.677, 7.974, 0.878], [10.339, 10.737, 8.045], [5.908, 2.426, 9.246], [6.022, 5.591, 10.017], [3.298, 8.97, 7.851], [5.898, 9.144, 6.917], [2.339, 6.478, 3.176], [1.632, 5.464, 0.723], [1.836, 0.137, 7.741], [4.79, 6.569, 7.907], [9.749, 8.299, 9.484], [1.894, 4.816, 9.078], [4.747, 0.411, 7.576]], "Si": [[9.59, 9.193, 10.98], [0.957, 2.126, 5.459], [0.357, 10.356, 3.227], [5.775, 6.912, 1.895], [8.452, 1.92, 6.25], [9.526, 4.973, 0.376], [3.301, 1.94, 2.642], [1.309, 5.308, 3.893], [4.814, 8.281, 8.025], [5.463, 8.609, 0.317], [4.833, 2.792, 5.035], [0.528, 4.532, 1.765], [2.698, 3.427, 9.691], [7.403, 9.767, 0.387], [10.718, 1.168, 1.89], [3.362, 10.629, 8.281], [6.183, 8.413, 5.223], [10.057, 3.439, 5.326], [10.079, 5.704, 4.837], [10.588, 8.504, 2.012], [6.183, 4.605, 4.546], [7.388, 0.975, 1.293], [2.692, 10.769, 3.307], [8.027, 6.096, 1.831], [8.71, 5.4, 7.559], [1.151, 5.926, 10.14], [4.998, 1.304, 1.128], [5.152, 6.678, 4.162], [7.679, 4.041, 2.843], [8.387, 7.883, 5.63], [9.504, 0.541, 0.026], [4.349, 10.167, 1.673], [5.119, 4.731, 0.242], [5.756, 10.044, 3.59], [7.453, 3.061, 8.819], [9.903, 9.081, 7.97], [1.906, 7.977, 8.017], [1.492, 2.487, 1.357], [7.972, 0.495, 3.561], [1.601, 1.827, 7.631], [10.138, 0.627, 4.929], [7.785, 9.398, 2.627], [9.408, 2.501, 3.306], [6.986, 3.288, 0.755], [4.76, 2.101, 7.968], [9.839, 1.195, 8.769], [2.812, 6.373, 1.545], [9.124, 7.446, 3.392], [2.657, 3.31, 4.423], [6.29, 0.85, 5.108]]}}, "run_times": ["melt and quenches on learned NEPs in LAMMPS, and an anneal on PET-MAD-S 1.6, 6 runs (108 to 111 atoms): 6,498 to 12,771 s each on 4 vCPUs (AMD EPYC).", "r²SCAN+rVV10 relaxation in VASP, 6 runs (108 to 111 atoms): 501 to 1,125 s each on 16 vCPUs (AMD EPYC).", "r²SCAN response to a field in VASP, 4 runs (108 to 111 atoms): 1,721 to 3,663 s each on 16 vCPUs (AMD EPYC).", "r²SCAN+rVV10 force constants in VASP, 3 runs (108 to 111 atoms): 567 to 1,353 s each on 16 vCPUs (AMD EPYC, Intel Xeon).", "r²SCAN+rVV10 elastic constants in VASP, 6 runs (108 to 111 atoms): 876 to 2,805 s each on 16 vCPUs (AMD EPYC, Intel Xeon).", "HSE06 levels in VASP, 4 runs (108 to 111 atoms): 67 to 151 s each on 16 vCPUs (AMD EPYC, Intel Xeon).", "r²SCAN optical spectrum in VASP, 4 runs (108 to 111 atoms): 343 to 633 s each on 16 vCPUs (AMD EPYC).", "r²SCAN+rVV10 force constants in VASP, with no result: 398 s on 16 vCPUs (AMD EPYC)."]}